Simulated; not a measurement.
{"formula": "Pd2ZrGa", "space_group": "Fm-3m", "property": "relaxed structure and ground state", "method": {"name": "BEEF-vdW", "program": "VASP 6.6.1", "in_general": "The crystal is relaxed with density functional theory in VASP, a plane-wave PAW code, using BEEF-vdW, a nonlocal van der Waals functional that was trained on molecules, solids and surfaces, with spin. DFT starts from a learned potential's guess (PET-MAD or PET-OMat) where that lies near the starting structure, and from the starting structure too where the guess goes far. A few collinear magnetic orders are tried wherever a moment survives, and the relaxation keeps the starting symmetry unless such an order lowers it. All this is at 0 K, for perfectly ordered crystals, without zero-point energy, spin–orbit coupling or a Hubbard U. VASP gives the energies, forces and stresses, and our own optimiser moves the atoms and the cell, with the stress corrected for the finite cutoff."}, "structure": {"cell": {"a": 6.495}, "sites": [["Pd", "8c", 0.25, 0.25, 0.25], ["Zr", "4a", 0, 0, 0], ["Ga", "4b", 0.5, 0.5, 0.5]], "relaxed_in": "BEEF-vdW", "starting_structure": "a calculated one from the Materials Cloud three-dimensional crystals database, as copied in the data set Massive Atomic Diversity", "before_relaxation": {"space_group": "Fm-3m", "cell": {"a": 6.366}, "sites": [["Pd", "8c", 0.25, 0.25, 0.25], ["Zr", "4a", 0, 0, 0], ["Ga", "4b", 0.5, 0.5, 0.5]]}}, "values": {"volume_Å3_per_atom": 17.12, "density_g_per_cm3": 9.06, "formation_energy_eV_per_atom": -0.692, "band_gap_eV": 0.0, "magnetic_order": "none"}, "notes_on_the_results": {"notes": ["Relaxed Pd₂ZrGa: space group Fm-3m, 4 atoms in the primitive cell, 17.12 Å³ per atom, 9.06 g/cm³", "Neighbours: Pd has 4 Zr at 2.81 Å, 4 Ga at 2.81 Å and 6 Pd at 3.25 Å. Zr has 8 Pd at 2.81 Å and 6 Ga at 3.25 Å. Ga has 8 Pd at 2.81 Å and 6 Zr at 3.25 Å.", "Formation energy: −0.692 eV per atom, from fcc Pd (space group Fm-3m, ferromagnetic in BEEF-vdW, unlike the real metal), hcp Zr (space group P6_3/mmc) and α-Ga (space group Cmce).", "Magnetism: no moments. No lower state came from starting with parallel spins.", "Band gap (BEEF-vdW): none, so it is a metal. The density of states at the Fermi level, averaged over about 0.1 eV, is 0.72 per eV per atom."]}, "run_times": {"this_calculation": ["VASP, BEEF-vdW single point, 3 runs (4 atoms, light settings): from 25 s (7×7×7 k-mesh, spin-polarised) to 28 s (7×7×7 k-mesh) on 16 vCPUs, summing to 81 s.", "The learned potential PET-OMat, finite-difference Hessian to precondition DFT's relaxation, 2 runs (4 atoms): 9 to 10 s each on 4 vCPUs (Intel Xeon).", "VASP, BEEF-vdW relaxation, 2 runs (4 atoms, 3 steps): 94 s (7×7×7 k-mesh) and 2.5 min (12×12×12 k-mesh) on 16 vCPUs (AMD EPYC).", "VASP, BEEF-vdW single point with band energies (4 atoms, 9×9×9 k-mesh, bands at 72 k-points): 57 s on 16 vCPUs (AMD EPYC).", "Together these used 1.7 vCPU-hours."]}}